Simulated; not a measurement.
{"material": "amorphous Si₈₆Ca₁₄ oxynitride with 64% N", "family": "silicate glasses and oxynitrides", "design": {"base": "Si", "second": "Ca", "second_percent": 14, "third": null, "third_percent": 0, "fourth": null, "fourth_percent": 0, "nitrogen": 64}, "nominal_atomic_percent": {"Ca": 5.81, "N": 37.43, "O": 21.06, "Si": 35.7}, "method": "One cell of this glass, which learned potentials quenched from the melt and DFT then relaxed. One cell's values scatter about the glass's. Springs kept the hot anions from pairing. So fast a quench leaves more disorder than a real glass has, and the composition may really crystallise or unmix. VASP then calculated the cells in r²SCAN+rVV10 at one k-point, without spin. A cell counts as relaxed if no force is over 0.15 eV/Å. A learned potential proposes how the ions follow a strain or a field, and directions in which it slides are pinned. That can leave one cell's modulus a fifth too high. The moduli are Voigt's averages, an upper bound. Neighbours are counted within 1.32 times the cation's usual distance to its three nearest anions, and their means are over the cations. The mean bond length averages each kind of bond's median. The formation energy is from the elements' crystals and molecules, whose runs had their own cutoff and k-meshes, with no correction. The electrons' responses are plain r²SCAN's. The spectrum is of independent electrons on a finer mesh, with the empty bands raised by HSE06's shift. Tauc's line is fitted where α is 30,000 to 200,000 per cm, and no gap is given where it ends well below the cells' lowest transitions. The index is at 633 nm, from ε∞ in a finite field, with that spectrum's dispersion.", "check_against_measurements": {"summary": "Against measurements on dense films and bulk glasses of oxides and oxynitrides, this method's mean error, and its root-mean-square error in a change, were: density 1% low and 5% (45 cases); Young's modulus 18% low and 21% (29 cases); index 1% high and 3% (34 cases); dielectric constant κ 3% low and 37% (76 cases); Tauc gap 13% low and 23% (31 cases, and 1 with no value). Over amorphous materials of all sorts, they were 1% high and 2% for 50 bond lengths, and 1% high and 13% for 53 coordination numbers. No formation energy or thermal conductivity was compared.", "properties": {"density": {"bar": "met", "least_change_taken_as_resolved": "12%"}, "Young's modulus": {"bar": "missed, with an error in a change of 21% (23% among films), against a bar of 11% and 64% for predicting no change", "least_change_taken_as_resolved": "26%"}, "refractive index": {"bar": "missed, with an error in a change of 4.1% among films, against a bar of 3.5% and 19% for predicting no change", "least_change_taken_as_resolved": "7%"}, "dielectric constant κ": {"bar": "missed, with an error in a change of 37% (45% among films), against a bar of 15% and 90% for predicting no change", "least_change_taken_as_resolved": "45%"}, "Tauc gap": {"bar": "missed, with an error in a change of 23%, against a bar of 9% and 39% for predicting no change", "least_change_taken_as_resolved": "26%"}, "mean bond length": {"bar": "missed, with an error in a change of 2.7% among films, against a bar of 2% and 22% for predicting no change", "least_change_taken_as_resolved": "4%"}, "mean coordination number": {"bar": "missed, with an error in a change of 13% (15% among films), against a bar of 10% and 69% for predicting no change", "least_change_taken_as_resolved": "17%"}}}, "atoms_in_the_cell": {"Ca": 6, "N": 38, "O": 21, "Si": 36}, "density_g_per_cm3": 2.916, "youngs_modulus_gpa": 197.243, "mean_coordination": 4.429, "mean_bond_length_angstrom": 1.899, "formation_energy_ev_per_atom": -1.781, "bulk_modulus_gpa": 128.646, "shear_modulus_gpa": 79.248, "failures": [], "structure_from_the_learned_potential": {"cubic_cell_side_angstrom": 10.661, "positions_angstrom": {"Ca": [[8.724, 1.864, 9.789], [3.158, 5.373, 9.453], [8.329, 4.358, 2.846], [3.544, 7.967, 6.413], [2.458, 6.825, 1.964], [0.078, 0.491, 7.008]], "N": [[1.135, 4.768, 7.106], [1.282, 9.224, 4.02], [8.121, 3.001, 5.04], [5.035, 5.053, 3.482], [6.671, 4.556, 1.216], [9.978, 7.105, 7.609], [10.194, 4.916, 9.22], [9.471, 7.86, 4.869], [9.239, 0.366, 4.916], [6.929, 0.409, 8.644], [6.043, 6.97, 0.165], [9.121, 6.087, 0.9], [1.44, 2.908, 2.183], [0.392, 1.155, 0.114], [5.113, 2.628, 4.755], [5.042, 7.925, 2.597], [0.039, 8.991, 1.13], [7.627, 6.009, 9.247], [2.116, 7.174, 8.25], [7.161, 8.845, 9.48], [2.014, 1.274, 8.33], [9.689, 10.165, 9.164], [4.83, 9.675, 0.21], [7.005, 0.762, 0.586], [3.436, 7.502, 10.59], [5.181, 0.258, 2.927], [6.652, 0.73, 5.804], [1.85, 9.638, 10.012], [1.431, 6.727, 5.537], [4.911, 2.52, 2.053], [8.422, 9.433, 6.87], [6.994, 9.164, 4.336], [0.299, 6.904, 2.85], [3.617, 4.778, 1.162], [8.947, 4.62, 7.097], [4.046, 9.441, 4.776], [6.261, 4.777, 6.084], [2.744, 1.279, 4.054]], "O": [[0.382, 0.609, 2.577], [2.237, 10.423, 6.302], [3.153, 1.15, 0.167], [1.105, 5.244, 0.767], [2.026, 3.311, 10.196], [3.664, 4.947, 5.972], [0.339, 2.316, 4.895], [9.848, 3.378, 0.716], [5.305, 7.034, 5.232], [4.562, 1.085, 7.451], [9.559, 2.429, 2.84], [3.613, 9.408, 8.224], [10.137, 2.389, 7.966], [6.873, 2.735, 7.539], [7.287, 6.536, 3.665], [2.577, 9.785, 1.883], [8.535, 8.266, 2.279], [5.47, 6.975, 7.893], [7.641, 6.974, 6.601], [2.03, 4.08, 4.362], [7.194, 1.782, 3.117]], "Si": [[0.048, 2.003, 1.642], [3.143, 0.288, 7.656], [9.884, 7.535, 1.701], [8.1, 7.996, 3.788], [7.86, 10.26, 5.43], [6.523, 7.32, 9.223], [0.19, 10.073, 10.374], [1.604, 2.565, 3.864], [4.936, 4.294, 5.054], [6.327, 10.322, 10.17], [0.979, 9.79, 2.394], [10.237, 4.895, 0.239], [6.171, 1.269, 1.916], [5.313, 9.419, 3.701], [4.863, 8.007, 0.773], [2.609, 10.258, 4.685], [6.173, 6.399, 6.483], [2.175, 3.952, 1.073], [1.861, 1.684, 9.913], [4.315, 1.665, 3.457], [9.459, 1.899, 4.407], [0.92, 6.564, 7.278], [6.182, 1.228, 7.369], [5.089, 4.219, 1.846], [5.629, 6.634, 3.61], [2.687, 8.368, 9.289], [7.633, 3.782, 6.498], [7.354, 5.828, 0.357], [8.979, 7.888, 6.481], [8.188, 9.824, 8.516], [10.419, 3.928, 7.778], [0.48, 7.668, 4.326], [2.031, 5.03, 5.656], [6.73, 2.002, 4.665], [9.019, 5.806, 8.338], [3.164, 10.223, 0.412]]}}, "structure_relaxed_by_dft": {"cubic_cell_side_angstrom": 10.647, "positions_angstrom": {"Ca": [[8.717, 1.851, 9.791], [3.377, 5.409, 9.434], [8.343, 4.367, 2.843], [3.531, 7.949, 6.415], [2.457, 6.764, 1.976], [0.069, 0.494, 6.981]], "N": [[1.107, 4.741, 7.066], [1.274, 9.206, 4.008], [8.114, 2.999, 5.034], [5.005, 5.053, 3.478], [6.674, 4.548, 1.23], [9.969, 7.097, 7.606], [10.179, 4.901, 9.204], [9.45, 7.829, 4.869], [9.239, 0.369, 4.897], [6.915, 0.419, 8.629], [6.029, 6.958, 0.177], [9.117, 6.083, 0.893], [1.459, 2.904, 2.161], [0.392, 1.161, 0.1], [5.107, 2.63, 4.755], [5.05, 7.919, 2.601], [0.039, 8.984, 1.137], [7.613, 6.001, 9.251], [2.128, 7.132, 8.257], [7.13, 8.834, 9.439], [1.978, 1.264, 8.279], [9.66, 10.152, 9.17], [4.819, 9.668, 0.206], [6.99, 0.753, 0.583], [3.425, 7.487, 10.598], [5.179, 0.253, 2.93], [6.647, 0.729, 5.798], [1.847, 9.631, 9.997], [1.431, 6.716, 5.528], [4.905, 2.512, 2.068], [8.442, 9.443, 6.856], [6.988, 9.148, 4.34], [0.29, 6.88, 2.851], [3.636, 4.762, 1.129], [8.919, 4.619, 7.098], [4.043, 9.423, 4.784], [6.253, 4.786, 6.07], [2.736, 1.27, 4.067]], "O": [[0.379, 0.621, 2.567], [2.214, 10.35, 6.3], [3.153, 1.173, 0.112], [1.11, 5.241, 0.775], [2.013, 3.328, 10.133], [3.657, 4.952, 5.968], [0.339, 2.342, 4.887], [9.843, 3.375, 0.717], [5.296, 7.039, 5.234], [4.542, 1.075, 7.445], [9.555, 2.443, 2.835], [3.606, 9.381, 8.217], [10.075, 2.372, 7.948], [6.824, 2.747, 7.514], [7.28, 6.512, 3.673], [2.572, 9.821, 1.875], [8.513, 8.239, 2.271], [5.422, 6.916, 7.915], [7.601, 7.012, 6.663], [2.055, 4.079, 4.336], [7.196, 1.777, 3.109]], "Si": [[0.059, 2.013, 1.631], [3.124, 0.269, 7.642], [9.874, 7.522, 1.697], [8.087, 7.98, 3.787], [7.861, 10.255, 5.415], [6.506, 7.303, 9.218], [0.19, 10.062, 10.362], [1.608, 2.562, 3.848], [4.924, 4.294, 5.051], [6.312, 10.302, 10.151], [0.977, 9.785, 2.394], [10.235, 4.893, 0.232], [6.162, 1.261, 1.916], [5.309, 9.402, 3.707], [4.85, 8.002, 0.787], [2.601, 10.23, 4.68], [6.151, 6.397, 6.49], [2.187, 3.943, 1.031], [1.844, 1.699, 9.86], [4.309, 1.654, 3.469], [9.449, 1.907, 4.398], [0.923, 6.533, 7.285], [6.162, 1.226, 7.355], [5.087, 4.207, 1.85], [5.619, 6.623, 3.611], [2.678, 8.344, 9.292], [7.615, 3.786, 6.487], [7.349, 5.826, 0.37], [8.97, 7.884, 6.484], [8.173, 9.814, 8.498], [10.393, 3.909, 7.766], [0.476, 7.65, 4.322], [2.022, 5.02, 5.641], [6.722, 2.0, 4.655], [9.005, 5.804, 8.335], [3.165, 10.237, 0.403]]}}, "run_times": ["melt and quench on the learned potential PET-MAD-S 1.6 (with VASP's single points, to correct its pressure), 6 runs (97 to 101 atoms): 4,890 to 7,590 s each on 4 vCPUs (AMD EPYC, Intel Xeon).", "r²SCAN+rVV10 relaxation in VASP, 6 runs (97 to 101 atoms): 204 to 610 s each on 16 vCPUs (AMD EPYC, Intel Xeon).", "r²SCAN response to a field in VASP, 4 runs (97 to 101 atoms): 793 to 1,338 s each on 16 vCPUs (AMD EPYC, Intel Xeon).", "r²SCAN+rVV10 force constants in VASP, 4 runs (97 to 101 atoms): 364 to 515 s each on 16 vCPUs (AMD EPYC, Intel Xeon).", "r²SCAN+rVV10 elastic constants in VASP, 6 runs (97 to 101 atoms): 708 to 874 s each on 16 vCPUs (AMD EPYC).", "HSE06 levels in VASP, 4 runs (97 to 101 atoms): 126 to 147 s each on 16 vCPUs (AMD EPYC, Intel Xeon).", "r²SCAN optical spectrum in VASP, 4 runs (97 to 101 atoms): 318 to 595 s each on 16 vCPUs (AMD EPYC, Intel Xeon)."]}